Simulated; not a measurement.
{"formula": "Mn2Pd5Ge", "space_group": "Pbam", "property": "orbital make-up of the electronic states", "method": {"name": "r²SCAN, with Löwdin's projections of the states", "program": "our DFT code", "known_error": "In our tests on 61 crystals, our DFT code and VASP agreed within 0.05 eV on a centre and 1 point on a share nine times in ten, but another choice of orbitals often changes a share by 10 to 60% of itself, and typically moves a centre by 0.1 eV, or by 0.3 for an early metal's d and 0.7 for a metal's p."}, "notes": ["Our DFT code projects the states on free atoms' orbitals, made orthogonal by Löwdin's method, and our own script averages over energy, so counts and shares are approximate.", "A shell's centre is the mean energy of the middle 80% of its filled states, over all its element's atoms, and its marks are the means around their 10% and 90% points. Its count includes its share of the bonds, so a formally empty shell has one too.", "Energies are from the Fermi level, and states are counted down to −12 eV, or −17 for Ge 4s and Ge 4p. A shell may have gaps between its marks, so its centre is a mean and needn't be a level. Weight in a distant band can pull a mark far out, and the centre too.", "Densities of states are of both spins, and are converged to about 5%, except beside narrow peaks and in dips. Those at the Fermi level are averaged over about 0.1 eV, so beside a steep edge they take in its tail.", "The rest of the states lies in shells that aren't named, such as most elements' outer s, or in no orbital, as between the atoms. Most metals' empty p shells aren't projected on, so their neighbours' counts and shares take in part of that weight.", "The remaining notes are on the crystal's structure and ground state.", "r²SCAN can give a metal moments that are too large, or that the real one lacks, and can choose the wrong order."], "values": {"filled_shells": {"Mn 3d": {"electrons_per_atom": 5.4, "centre_eV": -3.35, "lower_mark_eV": -5.1, "upper_mark_eV": -1.6}, "Pd 4d": {"electrons_per_atom": 9.4, "centre_eV": -3.4, "lower_mark_eV": -5.3, "upper_mark_eV": -1.6}, "Ge 4s": {"electrons_per_atom": 1.4, "centre_eV": -9.63, "lower_mark_eV": -10.7, "upper_mark_eV": -2.8}, "Ge 4p": {"electrons_per_atom": 2.9, "centre_eV": -4.39, "lower_mark_eV": -6.5, "upper_mark_eV": -0.8}}, "states_at_the_fermi_level_per_eV_per_atom": 0.21, "mean_states_per_eV_per_atom_in_ranges_from_the_fermi_level": {"−1.5 to 0 eV": 0.49, "−0.3 to 0 eV": 0.2, "0 to 0.3 eV": 0.29, "0 to 1.5 eV": 0.44}, "shares_at_the_fermi_level_percent": {"Pd 4d": 37, "Ge 4p": 20, "Mn 3d": 9, "Ge 4s": 4, "the rest": 31}, "states_at_the_fermi_level_per_eV_per_atom_of_its_element": {"Mn 3d": 0.071, "Pd 4d": 0.12, "Ge 4s": 0.063, "Ge 4p": 0.33}}, "structure": {"cell": {"a": 5.443, "b": 10.662, "c": 4.084}, "sites": [["Mn", "4g", 0.1759, 0.1413, 0], ["Pd", "2b", 0, 0, 0.5], ["Pd", "4g", 0.1862, 0.394, 0], ["Pd", "4h", 0.0705, 0.7393, 0.5], ["Ge", "2d", 0, 0.5, 0.5]], "relaxed_in": "r²SCAN", "starting_structure": "a calculated one from the Alexandria database"}, "ground_state": {"method": "r²SCAN", "program": "our DFT code", "energy_above_hull_meV_per_atom": 0, "magnetic_order": "antiferromagnetic"}, "notes_on_the_results": {"notes": ["Within 1.5 eV of the Fermi level the density of states, per eV and atom and averaged over about 0.1 eV, is highest (1.37) at the lower end of that range. Within 1.5 eV of the Fermi level it is lowest (0.18) at −0.10 eV."]}, "run_times": {"this_property": ["Our DFT code, r²SCAN single point with density of states (16 atoms, 252 k-points, 1,344-point k-mesh for the density of states, spin-polarised): 4.8 min on 16 vCPUs (AMD EPYC)."]}}